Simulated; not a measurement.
{"series": "Guests put into the same voids of amorphous NbN, in which only the guest changes", "guest": "La", "host": "amorphous NbN", "what": "One extra La atom, put in turn into each cell's roomiest void and the roomiest that lies 4.5 Å or more from that, and the lowest way that was found out of the place in which it comes to rest. That can be the site of a host atom, which it has pushed away. These are single hops, often uphill or with neighbours moving too, and not a path across the film.", "method": "Plane-wave PAW DFT in our DFT code, in neutral cells at the host's own lattice, with a Gaussian smearing of 0.1 eV and no vibrational terms. r²SCAN relaxed the atoms to about 0.025 eV/Å, and ran climbing-image elastic bands to 0.06, at the one k-point (¼, ¼, ¼) and without the program's default test that a top has only one unstable direction. Its energies are single points with a search for lower electronic states, on a shifted 2×2×2 mesh, with a smooth cutoff centred on 510 eV, and are extrapolated to no smearing. PBEsol and RPBE have the same structures, scaled to the host's volume in that functional, with no relaxation or search of their own, so a very low barrier can come out negative. They start from r²SCAN's state, or for a foreign guest from V to Ni afresh, with a moment on it.", "search": "The learned potential PET-MAD-S 1.6 let the guest fall, up to six times, to any lower state that it found within 2 Å or behind a barrier under 0.3 eV. It then pulled it in up to 16 directions until it rested in a well 2 Å or more away, and relaxed up to six of those paths. r²SCAN ran up to four of the lowest. From r²SCAN's start, another learned potential then made bands to up to 32 points around the guest, and r²SCAN ran up to three of the lowest. Where r²SCAN met a lower start, both searches proposed again from there, for up to six rounds in all. r²SCAN's lowest band from the last start that moves the guest 1.8 Å or more is given, with any that ends in a well preferred.", "definitions": "The solution energy is the cell's with the guest, less the host's and that of an atom of the guest's element. Where the host relaxed to a lower state once the guest was taken out, that state is the reference (host_settled_by_eV). The barrier is the path's top over its start, and the top over the element is the sum of those two. Any settling of the glass along the path counts in its top and end. Where the guest's resting place includes the chief moves of a still lower state, which the same cell reached once a guest was taken out in another run, that one is the reference (host_settled_in_another_run_by_eV). An element's reference is its crystal, relaxed in each functional: double hexagonal close-packed La. A rate is (kT/h) exp(−barrier/kT), with that prefactor assumed, for a guest that is already at the start. It ignores the hop back, and so is no rate of diffusion. Neighbours lie within 0.45 Å of the sum of the two covalent radii. Charges and volumes are Bader's, and are null where the program warned of unstable basins at or beside the guest, and for Be, whose charges proved erratic. Moments are Hirshfeld's, and in a host that is otherwise no magnet a small one on the cell alone may be an artefact. atoms_near lists those within 3.6 Å of the guest, by their x, y and z from it in Å. band is at the one k-point, and gives each image's distance of the guest from its start in Å, and its energy in eV. Of the other bands, an unfinished one was usually stopped as too high, so its top is no saddle, and one to no well ends under 0.05 eV below its top. band's_warnings are the program's own codes. estimated_change_at_a_relaxed_volume_eV comes from the pressures and the bulk modulus, and isn't included in any value.", "lab_check": "This missed its check. It rests on three loose measurements of Cu's activation energy, with a mark of 25% on average. The last probably includes the energy of solution, and our mean top over the element is 58% under it. We found no value that we could use for amorphous Ta–N, Ta–Si–N, Ti–Si–N, W–N or a carbide. In 32 scored cases in metallic glasses the same barrier was on average 53% off, and too low in all. So these single hops' barriers and rates shouldn't be taken for those of long-range diffusion. No solution energy was checked.", "known_errors": "Sites differ, so in nitrides and carbides a case's mean solution energy has a standard error of about 0.24 eV (34% of its typical size), and its mean barrier one of 0.23 eV (18%). In other hosts those are 0.16 eV (26%) and 0.18 eV (16%). A missed path leaves a barrier too high, and a missed site leaves a solution energy too high and usually its barrier too low. A settling of the glass that no run exposed counts as binding, and leaves a solution energy too low. The later rounds of the search lowered the first round's top by over 0.1 eV in 161 of 791 voids. In 5% of hops the motion across the top is chiefly the host's, so the barrier of the guest's own step may differ. In 15 cases, a search twice as hard from another seed moved 90 solution energies by a mean of 0.24 eV (31% of their mean size): 22 down and 14 up by over 0.1 eV, and at worst by 2.0. It moved 88 barriers by a mean of 0.29 eV (22% of their mean size): 22 down and 24 up by over 0.1 eV, and at worst by 2.5. It moved those 15 cases' mean barriers by a mean of 0.16 eV (12% of their mean size). Going from the one k-point to the mesh moved 1309 barriers of voids and vacancies by a mean of 0.05 eV (5% of their mean size), and a 3×3×3 mesh then moved 16 voids' barriers by a mean of 0.02 eV (1% of their mean size). VASP's r²SCAN, on the same structures, differed from 23 barriers by a mean of 0.005 eV (0.5% of their mean size). The test of a top's order left 13 voids' barriers unchanged, 12 of them in metallic glasses. Three more, in trial cells of nitrides, gave no comparison, as the repeat found a lower start. No larger cell was tried.", "the_host": {"cells": "3 periodic cells with no surface, chosen from four or five for a low energy and no strong Bragg peak, though so small a cell can be partly ordered or demixed. Learned potentials quenched them from the melt (NEP89, under 1 GPa, at about 100 K/ps; PET-MAD-S 1.6 at about 200 K/ps), with springs to keep hot anions from pairing. The learned PET-MAD-S 1.6 annealed each briefly and kept whichever of 500 or more local disturbances, swaps of unlike atoms among them, lowered it, and r²SCAN relaxed it to about zero stress. Such a glass can still settle further, and a deposited film can be more porous, less pure or crystalline.", "atoms_in_a_cell": {"N": 56, "Nb": 56}, "in_r²SCAN_without_spin": {"density_g_cm3": 7.47, "one_cell's_rough_bulk_modulus_GPa": 240, "states_at_the_Fermi_level_per_eV_and_atom": 0.36, "mean_Bader_charges_e": {"N": -1.64, "Nb": 1.64}}}, "over_the_voids": {"solution_energy_eV": {"count": 6, "mean": {"PBEsol": -0.62, "RPBE": -0.11}, "r²SCAN's_range": [-1.84], "r²SCAN's_standard_error": 0.67, "methods'_agreement_beyond_0.05_eV": {"on_each_member's_sign": {"agree": 6, "disagree": 0}, "on_each_pair's_order": {"agree": 13, "disagree": 2}}}, "barrier_eV": {"count": 4, "mean": {"r²SCAN": 1.78, "PBEsol": 1.84, "RPBE": 1.75}, "r²SCAN's_range": [2.76], "r²SCAN's_standard_error": 0.37, "methods'_agreement_beyond_0.05_eV": {"on_each_member's_sign": {"agree": 4, "disagree": 0}, "on_each_pair's_order": {"agree": 6, "disagree": 0}}}, "top_over_the_element_eV": {"count": 4, "mean": {"r²SCAN": 1.79, "PBEsol": 1.45, "RPBE": 1.83}, "r²SCAN's_range": [0.01], "r²SCAN's_standard_error": 0.75, "methods'_agreement_beyond_0.05_eV": {"on_each_member's_sign": {"agree": 3, "disagree": 0}, "on_each_pair's_order": {"agree": 6, "disagree": 0}}}}, "voids": [{"cell": 1, "barrier_eV": {"PBEsol": 1.69, "RPBE": 1.48}, "end_over_start_eV": {"PBEsol": 1.05, "RPBE": 0.79}, "log10_of_the_hop's_rate_per_s": {"100 °C": {"r²SCAN": -7.3, "PBEsol": -10.0, "RPBE": -7.1, "spread": 2.9}, "400 °C": {"r²SCAN": 2.0, "PBEsol": 0.5, "RPBE": 2.1, "spread": 1.6}}, "in_r²SCAN": {"start's_distance_from_the_void_Å": 1.2, "at_the_start": {"neighbours": {"N": {"count": 7, "shortest_Å": 2.24, "mean_Å": 2.68}, "Nb": {"count": 13, "shortest_Å": 2.88, "mean_Å": 3.4}}, "charge_e": 1.41, "volume_Å³": 17.7, "moment_μB": 0.0}, "host_atoms_displaced_over_1_Å_at_the_start": {"N": 2, "Nb": 1}, "rise_in_the_cell's_pressure_on_insertion_GPa": 3.19, "estimated_change_at_a_relaxed_volume_eV": {"solution_energy": -0.18, "barrier": -0.07}, "at_the_top": {"neighbours": {"N": {"count": 7, "shortest_Å": 2.36, "mean_Å": 2.72}, "Nb": {"count": 13, "shortest_Å": 2.81, "mean_Å": 3.52}}, "charge_e": 1.41, "volume_Å³": 18.6, "moment_μB": 0.0}, "moving_most_across_the_top": "N, 2.6 Å from the guest", "at_the_end": {"neighbours": {"N": {"count": 6, "shortest_Å": 2.45, "mean_Å": 2.52}, "Nb": {"count": 12, "shortest_Å": 2.87, "mean_Å": 3.39}}, "charge_e": 1.53, "volume_Å³": 18.0, "moment_μB": 0.0}, "jump_Å": 2.56, "neighbours_left_behind": 11, "other_atoms_that_moved_over_1_Å": ["Nb 2.4", "Nb 1.0"], "band": [[0.0, 0.0], [0.0, 0.08], [0.4, 0.99], [0.8, 1.0], [1.0, 1.0], [1.1, 1.44], [1.1, 1.17], [1.6, 1.36], [2.4, 1.23], [2.6, 0.99]], "other_bands'_tops_eV": ["3.47 (unfinished)", "4.66 (unfinished)", "5.09 (unfinished)", "8.56 (unfinished)"], "moved_with_spin": false, "rise_in_the_cell's_pressure_from_start_to_top_GPa": 0.6}}, {"cell": 1, "barrier_eV": {"PBEsol": 1.19, "RPBE": 1.22}, "end_over_start_eV": {"PBEsol": 0.23, "RPBE": 0.09}, "log10_of_the_hop's_rate_per_s": {"100 °C": {"r²SCAN": -0.6, "PBEsol": -3.2, "RPBE": -3.5, "spread": 2.9}, "400 °C": {"r²SCAN": 5.7, "PBEsol": 4.2, "RPBE": 4.0, "spread": 1.7}}, "in_r²SCAN": {"start's_distance_from_the_void_Å": 0.9, "at_the_start": {"neighbours": {"N": {"count": 7, "shortest_Å": 2.38, "mean_Å": 2.55}, "Nb": {"count": 11, "shortest_Å": 2.91, "mean_Å": 3.22}}, "charge_e": 1.42, "volume_Å³": 16.7, "moment_μB": 0.0}, "host_atoms_displaced_over_1_Å_at_the_start": {"N": 1, "Nb": 1}, "rise_in_the_cell's_pressure_on_insertion_GPa": 5.92, "estimated_change_at_a_relaxed_volume_eV": {"solution_energy": -0.62, "barrier": 0.13}, "at_the_top": {"neighbours": {"N": {"count": 7, "shortest_Å": 2.43, "mean_Å": 2.78}, "Nb": {"count": 12, "shortest_Å": 2.77, "mean_Å": 3.38}}, "charge_e": 1.31, "volume_Å³": 19.1, "moment_μB": 0.1, "cell's_moment_μB": 0.4, "atoms_near": "N 0.45 -2.33 -0.50; N -1.31 2.04 0.78; N -1.17 -1.82 1.61; Nb 2.10 0.93 -1.54; N 2.26 -1.08 1.41; N 2.09 1.95 0.38; N 0.55 0.16 -2.85; Nb -2.49 0.21 1.58; Nb -0.09 1.95 2.40; Nb -1.61 -2.60 -0.45; N -2.02 0.84 -2.19; Nb 0.94 -2.64 1.52; Nb 0.91 -1.93 -2.42; Nb 0.41 3.28 -0.24; N -3.20 -1.02 -0.08; N -1.24 -1.82 -2.55; Nb -2.53 2.24 -0.81; N -1.08 0.38 3.33"}, "moving_most_across_the_top": "the guest", "at_the_end": {"neighbours": {"N": {"count": 7, "shortest_Å": 2.39, "mean_Å": 2.55}, "Nb": {"count": 13, "shortest_Å": 3.02, "mean_Å": 3.39}}, "charge_e": 1.56, "volume_Å³": 17.1, "moment_μB": 0.0}, "jump_Å": 2.29, "neighbours_left_behind": 7, "other_atoms_that_moved_over_1_Å": ["Nb 2.6", "Nb 1.6"], "band": [[0.0, 0.0], [0.1, 0.12], [0.1, 0.08], [0.3, 0.37], [0.7, 0.77], [1.1, 1.09], [1.5, 0.92], [1.9, 0.66], [2.2, 0.05], [2.3, -0.2]], "moved_with_spin": false, "rise_in_the_cell's_pressure_from_start_to_top_GPa": -0.67}}, {"cell": 2, "doubts": ["Some of these results are doubtful; see the notes after them."], "solution_energy_eV": {"r²SCAN": -1.68, "PBEsol": -2.2, "RPBE": -1.55}, "barrier_eV": {"r²SCAN": 2.76, "PBEsol": 2.59, "RPBE": 2.65}, "top_over_the_element_eV": {"r²SCAN": 1.07, "PBEsol": 0.39, "RPBE": 1.1}, "end_over_start_eV": {"r²SCAN": 2.45, "PBEsol": 2.51, "RPBE": 2.24}, "log10_of_the_hop's_rate_per_s": {"100 °C": {"r²SCAN": -24.4, "PBEsol": -22.1, "RPBE": -22.9, "spread": 2.3}, "400 °C": {"r²SCAN": -7.5, "PBEsol": -6.3, "RPBE": -6.7, "spread": 1.2}}, "host_settled_in_another_run_by_eV": {"r²SCAN": 0.34}, "in_r²SCAN": {"start's_distance_from_the_void_Å": 0.2, "at_the_start": {"neighbours": {"N": {"count": 7, "shortest_Å": 2.46, "mean_Å": 2.58}, "Nb": {"count": 13, "shortest_Å": 2.99, "mean_Å": 3.46}}, "charge_e": 1.62, "volume_Å³": 17.5, "moment_μB": 0.0}, "host_atoms_displaced_over_1_Å_at_the_start": {"Nb": 1}, "rise_in_the_cell's_pressure_on_insertion_GPa": 3.75, "estimated_change_at_a_relaxed_volume_eV": {"solution_energy": -0.3, "barrier": 0.04}, "at_the_top": {"neighbours": {"N": {"count": 7, "shortest_Å": 2.41, "mean_Å": 2.56}, "Nb": {"count": 11, "shortest_Å": 2.79, "mean_Å": 3.31}}, "charge_e": 1.54, "volume_Å³": 17.2, "moment_μB": 0.0}, "moving_most_across_the_top": "Nb, 2.8 Å from the guest", "at_the_end": {"neighbours": {"N": {"count": 8, "shortest_Å": 2.23, "mean_Å": 2.71}, "Nb": {"count": 11, "shortest_Å": 2.93, "mean_Å": 3.49}}, "charge_e": 1.76, "volume_Å³": 18.5, "moment_μB": 0.0}, "jump_Å": 2.5, "neighbours_left_behind": 11, "other_atoms_that_moved_over_1_Å": ["Nb 2.5", "Nb 1.3"], "band": [[0.0, 0.0], [0.0, 0.18], [0.2, 0.6], [0.3, 2.8], [0.3, 1.34], [0.4, 0.88], [0.5, 1.47], [0.5], [1.1, 2.42], [1.9, 2.6], [2.5, 2.5]], "band's_warnings": ["neb_end_point"], "other_bands'_tops_eV": ["4.34", "4.34 (unfinished)", "4.53 (unfinished)", "9.25 (unfinished)"], "moved_with_spin": false, "rise_in_the_cell's_pressure_from_start_to_top_GPa": -0.28}, "notes_on_the_results": {"doubts": ["The motion across the top is chiefly that of other atoms, so the barrier of the hopping atom's own step may differ."]}}, {"cell": 2, "took_the_site_of_a_host_atom": "Nb", "no_barrier": "The search confirmed no path to another well. That sets no bound on its barrier.", "solution_energy_eV": {"PBEsol": -1.45, "RPBE": -0.74}, "in_r²SCAN": {"start's_distance_from_the_void_Å": 2.4, "at_the_start": {"neighbours": {"N": {"count": 6, "shortest_Å": 2.3, "mean_Å": 2.57}, "Nb": {"count": 12, "shortest_Å": 3.07, "mean_Å": 3.46}}, "charge_e": 1.66, "volume_Å³": 19.1, "moment_μB": 0.0, "atoms_near": "N -1.31 0.93 -1.64; N -1.46 1.61 1.17; N -0.97 -1.42 1.82; N 1.51 -2.17 0.13; N 1.28 0.64 2.31; N 1.18 2.39 -0.72; Nb 2.56 -0.85 1.47; Nb -0.53 -3.03 0.48; Nb 2.34 2.00 1.06; Nb -3.04 1.11 -0.57; Nb 2.60 1.27 -1.84; Nb -2.32 0.08 2.55; Nb -0.39 3.40 0.48; Nb -0.19 2.58 -2.30; N 1.92 -0.35 -2.94; Nb -0.19 2.02 2.89; Nb 2.89 -1.52 -1.46"}, "host_atoms_displaced_over_1_Å_at_the_start": {"N": 2, "Nb": 2}, "rise_in_the_cell's_pressure_on_insertion_GPa": 3.51, "estimated_change_at_a_relaxed_volume_eV": {"solution_energy": -0.21}}}, {"cell": 3, "took_the_site_of_a_host_atom": "Nb", "solution_energy_eV": {"r²SCAN": -1.84, "PBEsol": -2.12}, "barrier_eV": {"r²SCAN": 1.85, "PBEsol": 1.87, "RPBE": 1.67}, "top_over_the_element_eV": {"r²SCAN": 0.01, "PBEsol": -0.25, "RPBE": 0.04}, "end_over_start_eV": {"r²SCAN": 1.73, "PBEsol": 1.82, "RPBE": 1.55}, "log10_of_the_hop's_rate_per_s": {"100 °C": {"r²SCAN": -12.1, "PBEsol": -12.3, "RPBE": -9.7, "spread": 2.6}, "400 °C": {"r²SCAN": -0.7, "PBEsol": -0.8, "RPBE": 0.6, "spread": 1.4}}, "in_r²SCAN": {"start's_distance_from_the_void_Å": 1.9, "at_the_start": {"neighbours": {"N": {"count": 7, "shortest_Å": 2.33, "mean_Å": 2.61}, "Nb": {"count": 12, "shortest_Å": 3.13, "mean_Å": 3.49}}, "charge_e": 1.73, "volume_Å³": 18.3, "moment_μB": 0.0, "atoms_near": "N 0.02 0.00 -2.33; N -0.07 2.06 1.16; N -0.85 -2.20 0.42; N 2.21 -1.40 -0.07; N 2.00 1.64 -0.77; N 1.12 -0.16 2.53; N -1.10 2.44 -1.48; Nb -0.47 1.01 2.92; Nb 1.37 -1.88 -2.12; Nb 0.94 1.90 -2.41; Nb -2.05 2.48 0.42; Nb 1.99 2.35 1.14; Nb 1.05 -3.08 0.54"}, "host_atoms_displaced_over_1_Å_at_the_start": {"N": 3, "Nb": 2}, "rise_in_the_cell's_pressure_on_insertion_GPa": 3.3, "estimated_change_at_a_relaxed_volume_eV": {"solution_energy": -0.2, "barrier": -0.08}, "at_the_top": {"neighbours": {"N": {"count": 6, "shortest_Å": 2.55, "mean_Å": 2.76}, "Nb": {"count": 12, "shortest_Å": 3.21, "mean_Å": 3.58}}, "charge_e": 1.75, "volume_Å³": 21.4, "moment_μB": 0.0, "atoms_near": "N -2.45 0.14 0.71; N 1.47 -1.34 1.72; N -1.84 -0.57 -1.81; N -0.42 0.80 2.64; N 0.81 1.25 -2.57; N -1.14 -2.41 1.38; Nb 2.80 -1.57 0.00; Nb -2.78 -1.78 -0.24; Nb -1.81 -0.82 2.71; N 3.34 0.36 -0.55; Nb 2.41 -0.08 -2.41; N 0.97 -1.55 -2.89; Nb -2.15 1.93 1.87; N 2.28 1.51 2.10; N 1.65 -3.06 -0.61; N 0.94 3.41 0.53; Nb 0.62 2.57 2.41"}, "moving_most_across_the_top": "the guest", "at_the_end": {"neighbours": {"N": {"count": 7, "shortest_Å": 2.51, "mean_Å": 2.68}, "Nb": {"count": 12, "shortest_Å": 3.02, "mean_Å": 3.59}}, "charge_e": 1.72, "volume_Å³": 20.5, "moment_μB": 0.0}, "jump_Å": 2.74, "neighbours_left_behind": 12, "other_atoms_that_moved_over_1_Å": ["N 2.7", "Nb 1.6", "Nb 1.4", "N 1.1", "N 1.1"], "band": [[0.0, 0.0], [0.4, 0.82], [0.8, 1.12], [1.0, 1.33], [1.0, 0.56], [1.3, 1.51], [1.3, 1.33], [1.4, 1.18], [1.4, 1.2], [1.9], [2.7, 1.45]], "other_bands'_tops_eV": ["3.32", "6.59 (unfinished)", "7.19 (unfinished)"], "moved_with_spin": false, "rise_in_the_cell's_pressure_from_start_to_top_GPa": 0.62}}, {"cell": 3, "took_the_site_of_a_host_atom": "Nb", "no_barrier": "The search confirmed no path to another well. That sets no bound on its barrier.", "solution_energy_eV": {"r²SCAN": -0.39, "PBEsol": -0.7, "RPBE": -0.25}, "in_r²SCAN": {"start's_distance_from_the_void_Å": 2.9, "at_the_start": {"neighbours": {"N": {"count": 6, "shortest_Å": 2.32, "mean_Å": 2.53}, "Nb": {"count": 13, "shortest_Å": 3.13, "mean_Å": 3.63}}, "charge_e": 1.81, "volume_Å³": 18.5, "moment_μB": 0.0, "atoms_near": "N -0.38 1.85 1.34; N -1.41 -1.90 -0.33; N 1.06 0.07 -2.27; N -2.30 0.76 -0.75; N 2.52 -0.35 0.31; N 0.53 -0.58 2.73; Nb 2.09 0.78 2.19; Nb 0.09 -3.08 -0.98; Nb -2.46 -1.13 -1.85; Nb -2.07 2.67 0.29; Nb 2.79 -1.01 -1.70; N 0.72 3.07 -1.36; N 2.54 2.31 0.52; Nb 0.42 -2.55 2.41"}, "host_atoms_displaced_over_1_Å_at_the_start": {"N": 5, "Nb": 4}, "rise_in_the_cell's_pressure_on_insertion_GPa": 3.79, "estimated_change_at_a_relaxed_volume_eV": {"solution_energy": -0.27}}}], "run_times": ["a search for paths on the learned potential PET-MAD-S 1.6 (113 atoms): 3,307 s on 16 vCPUs (Intel Xeon).", "r²SCAN relaxations and elastic bands in our DFT code, for a guest in a void, 17 runs (113 atoms): 14 to 134 s each on one H100.", "searches for saddles and their ends with a learned potential, and not DFT, 9 runs (113 atoms): 5 to 101 s each on one shared H100.", "a search for paths on the learned potential PET-MAD-S 1.6, 6 runs (113 atoms): 794 to 3,298 s each on 4 vCPUs (AMD EPYC, Intel Xeon).", "searches for lower electronic states, and single points in r²SCAN, PBEsol and RPBE, in our DFT code, 6 runs (113 atoms): 30 to 103 s each on one H100.", "r²SCAN relaxation of an element's crystal in our DFT code (4 atoms): 338 s on 8 vCPUs (AMD EPYC).", "PBEsol relaxation of an element's crystal in our DFT code (4 atoms): 19 s on 8 vCPUs (AMD EPYC).", "RPBE relaxation of an element's crystal in our DFT code (4 atoms): 20 s on 8 vCPUs (AMD EPYC).", "searches for lower electronic states, and single points in r²SCAN, PBEsol and RPBE, in our DFT code, 3 runs (112 atoms): 28 to 33 s each on one H200."]}